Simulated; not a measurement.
{"formula": "InGa7N8", "space_group": "Cm", "property": "point defect", "of": {"defect": "N on In's site"}, "method": {"name": "r²SCAN supercell at one k-point, searched from several starting structures in PBEsol, corrected for its size, and set against HSE06's band edges", "program": "VASP 6.6.1, with our DFT code for the band edges and the permittivity, and pydefect 0.10.1 for the correction", "known_error": "This sort of defect wasn't checked systematically, but donors' levels deeper than 0.1 eV were 0.4 eV from measured ones on average, and anion vacancies' 0.6 eV; formation energies were 0.5 eV off for Schottky and Frenkel pairs, nearly all in halides, and a like calculation of neutral oxygen vacancies was 0.8 eV off."}, "notes": ["Charges from +2 to 0 were calculated, in a supercell of 64 atoms whose images lie 10.0 Å apart. There, at one mean-value k-point, away from Γ, VASP relaxed nine defect structures with PBEsol, and then, with r²SCAN, the best at each charge that the defect held. A relaxation stops, often at its first step in the second functional, once it is predicted to gain under 4 meV more in the first or 8 meV in the second, and that gain is counted. One that runs out of steps may have up to 50 meV left. The size correction (after Kumagai and Oba) uses a static permittivity of 10.0 to 11.0 by axis.", "The remaining notes are on the crystal's structure and ground state.", "The gap in r²SCAN is typically 20 to 30% too narrow, by our tests."], "caution": "Some of these results are doubtful; see the notes after them.", "structure": {"cell": {"a": 10.509, "b": 6.455, "c": 7.669, "beta": 133.15}, "sites": [["In", "2a", 0, 0, 0], ["Ga", "2a", 0.0865, 0, 0.6668], ["Ga", "2a", 0.501, 0, 0.0054], ["Ga", "2a", 0.578, 0, 0.6665], ["Ga", "4b", 0.2498, 0.2524, 0.5026], ["Ga", "4b", 0.3363, 0.2496, 0.1729], ["N", "2a", 0.2018, 0, 0.0009], ["N", "2a", 0.2747, 0, 0.6686], ["N", "2a", 0.69, 0, 0.0039], ["N", "2a", 0.7544, 0, 0.6489], ["N", "4b", 0.0246, 0.2636, 0.1807], ["N", "4b", 0.4376, 0.2522, 0.5038]], "relaxed_in": "r²SCAN", "starting_structure": "an ordered model of a disordered alloy, made by putting other elements into a structure from the Materials Project or the Crystallography Open Database and relaxing it with the learned potential PET-OMat"}, "values": {"host_band_gap_eV": 2.69, "stable_charges": null, "transition_levels": [{"charges": "+2/+1", "above_valence_band_eV": 0.62, "below_conduction_band_eV": 2.07}, {"charges": "+1/0", "above_valence_band_eV": 1.9, "below_conduction_band_eV": 0.79}], "formation_energy_with_fermi_level_at_valence_band_top_eV": {"+2": 4.09, "+1": 4.71, "0": 6.61}, "formation_energy_with_fermi_level_in_mid_gap_eV": 6.06, "growth_for_these_energies": {"chemical_potentials_from_elements_at_0_K_eV": {"N": -0.2, "In": 0.0}, "in_equilibrium_with": ["the phases into which the crystal would decompose, in its place", "elemental In", "solid GaN from the Materials Project"]}, "unpaired_electrons": {"+2": 0, "+1": 1, "0": 0}, "capture_of_a_carrier": {"charge_before": 0, "captures": "hole", "zero_phonon_line_eV": 1.9, "relaxation_energy_eV": 0.61, "mean_phonon_energy_meV": 47, "huang_rhys_factor": 13.1, "classical_barrier_to_nonradiative_capture_eV": 0.68, "emission_peak_if_radiative_eV": 1.29, "emission_width_at_300_K_eV": 0.47}}, "ground_state": {"method": "r²SCAN", "program": "our DFT code", "energy_above_hull_meV_per_atom": 30, "magnetic_order": "none"}, "notes_on_the_results": {"notes": ["Aligned by the mean electrostatic potential, HSE06's valence-band top lies 0.55 eV below r²SCAN's, and its conduction-band bottom 0.28 eV above r²SCAN's, whose gap is 1.87 eV with the supercell's settings. Unless it is said below, a deep level stays put while those edges move, so its depth changes by that edge's shift.", "At a charge of +2, it has 4 N at 1.52 to 1.61 Å, where In had 4 N at 2.10 Å. At a charge of +1, with one unpaired electron and 75% of the atoms' spin on two N, it has 3 N at 1.47 Å, where In had 4 N at 2.10 Å, and lies 0.3 Å off the site. At a charge of 0, it has 3 N at 1.50 Å, where In had 4 N at 2.10 Å, and lies 0.3 Å off the site.", "By these energies the crystal can't form from N₂ at 1000 K and 1 bar (−1.03 eV for N), so, of the growths that its competing phases allow, the one that needs the least of that gas is taken, whether or not it is the best. These energies put the crystal 30 meV per atom above its competing phases of other formulas, which is within the functional's error, so it is taken as level with them, which narrows the chemical potentials' range or fixes them.", "At a charge of 0 the defect can capture a hole from the valence-band top, which frees 1.90 eV. The atoms then move, by 2.3 amu^½ Å in mass-weighted distance, and give 0.61 eV to phonons, so the emission peaks at 1.29 eV. Of that relaxation, 0.16 eV is the correction for the cell's size, mostly for the ions' polarisation beyond it. The motion and its forces are only those within the cell. By the forces that set off that motion, the phonons' mean energy is 47 meV, and so the Huang–Rhys factor is 13. That makes the band 0.40 eV wide at half its height in the cold, and 0.47 eV at 300 K. The two states' parabolas cross 0.68 eV up, which is the classical barrier to capture without light. Any error in HSE06's gap passes into these energies. Stiff modes rule the phonons' mean energy, so the Huang–Rhys factor is a lower bound. In our tests in GaN, this method's emission peaks were 0.15 to 0.9 eV too low.", "No run was made at a negative charge, since the search stops where PBEsol shows no level of the defect's own for more electrons, so such a state isn't ruled out.", "A separate search, for the crystal's doping limits, found this defect lower, with a formation energy at the valence-band top of 8.88 eV at a charge of −1. So which charges are stable isn't settled, nor is any level or energy that this undercuts.", "These numbers aren't settled, and are only for information. The charges that came out stable are +2, +1 and 0.", "Only the nearest neighbours are listed, so longer bonds may be left out. HSE06 often makes so wide a gap too narrow, by a few tenths of an eV or, in the widest, by over 2 eV, so levels may lie further from one edge or both than is given, and one just inside the true gap may be missed. The edges' error also passes into the formation energies of charged states, and of those with a shallow or localised carrier."]}, "run_times": {"this_property": ["Our DFT code, r²SCAN single point (16 atoms, 45 k-points): 10 s on 4 vCPUs (AMD EPYC).", "Our DFT code, HSE06 single point (16 atoms, 45 k-points): 62 s on 16 vCPUs (AMD EPYC).", "Our DFT code, r²SCAN single point with band energies (16 atoms, 100 k-points, bands at 4 k-points): 15 s on 4 vCPUs (AMD EPYC).", "Our DFT code, r²SCAN DFPT Γ-point phonons, permittivity and Born charges with their ground state (16 atoms, 96 k-points, 336-point k-mesh for the density and further k-points of its own for the field's response): 2.1 min on 16 vCPUs (AMD EPYC).", "pydefect, finite-size charge corrections, 8 runs: 2 s each on 4 vCPUs (Intel Xeon), summing to 16 s.", "Its runs, timed or not, include those on the perfect crystal, and any on an element, but not those behind its hull of competing phases."]}}